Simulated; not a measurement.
{"formula": "Fe5Ni7", "space_group": "C2/m", "property": "surface energy and work function", "of": {"face": "(3 1 -2)", "termination": "Fe5Ni7, with Fe5Ni7 at 2.05 Å beneath it as cut"}, "method": {"name": "r²SCAN on a slab", "program": "dft", "known_error": "In our r²SCAN tests on four faces of Fe and Ni, work functions were 0.25 to 1.0 eV too low, and Fe's mean surface energy matched measurement; other magnets' are untested."}, "notes": ["The slab was started in the crystal's magnetic order, and no other was tried at the face.", "The surface stress is rough: in our test on one face of a metal, it went from 0.8 to 1.9 N/m with the mesh and the thickness.", "The moments are sizes, for each element's outermost atoms, however deep those lie. Each is within a sphere whose radius is about 0.4 of its atom's shortest bond, so a change in that bond at the face changes the value by that alone.", "The slab is bare and stoichiometric. A learned potential (PET-OMat) chose its cut and starting positions, from which r²SCAN relaxed it. A reconstruction may have been missed, and no other thickness was tried.", "The remaining notes are on the crystal's structure and ground state.", "r²SCAN puts the magnetic metals Cr, Fe and Co too low in energy beside many of their compounds, so one that has been made can seem unstable, most of all where that element is among its competing phases.", "r²SCAN can give a metal moments that are too large, or that the real one lacks, and can choose the wrong order."], "values": {"surface_energy_J_per_m2": 2.23, "work_function_eV": 4.9, "tensile_surface_stress_averaged_over_directions_N_per_m": 2.2, "outer_atoms_move_out_from_slab_middle_A": {"Fe": -0.04, "Ni": -0.02}, "moment_within_spheres_of_topmost_atoms_μB": {"Fe": 3.11, "Ni": 0.82}, "their_moment_within_spheres_in_the_crystal_μB": {"Fe": 3.0, "Ni": 0.74}}, "structure": {"cell": {"a": 10.682, "b": 3.446, "c": 7.235, "beta": 90.55}, "sites": [["Fe", "2a", 0, 0, 0], ["Fe", "4i", 0.1683, 0, 0.2432], ["Fe", "4i", 0.3382, 0, 0.4922], ["Ni", "2c", 0, 0, 0.5], ["Ni", "4i", 0.1658, 0, 0.7507], ["Ni", "4i", 0.3327, 0, 0.9988], ["Ni", "4i", 0.4977, 0, 0.7497]], "relaxed_in": "r²SCAN", "starting_structure": "a calculated one from the Alexandria database", "slab": {"atoms": 72, "thickness_A": 12.3, "surface_cell": {"a": 7.43, "b": 9.12, "gamma": 73.5}}}, "ground_state": {"method": "r²SCAN", "program": "dft", "energy_above_hull_meV_per_atom": 46, "magnetic_order": "ferromagnetic"}, "notes_on_the_results": {"notes": ["The cut breaks 36.9 Fe–Ni (2.44 to 2.64 Å), 13.9 Ni–Ni (2.47 to 2.53 Å) and 4.6 Fe–Fe (2.56 to 2.58 Å) bonds per nm², for the two new faces together."]}, "run_times": {"this_property": ["The learned potential PET-OMat, first guess at the structure, which DFT may not use (12 atoms): 9 s on 4 vCPUs (AMD EPYC).", "The learned potential PET-OMat, screening and relaxations of candidate slabs, 3 runs (at most 96 atoms): from 25 s (1 face) to 2.4 min (15 faces) on 16 vCPUs, summing to 4.4 min.", "r²SCAN relaxation in a fixed cell, 2 runs (72 atoms, 20 k-points, spin-polarised, cell with vacuum, 4 steps): 9 s each on one H100 GPU.", "r²SCAN relaxation in a fixed cell (24 atoms, 121 k-points, spin-polarised, cell with vacuum, 4 steps): 3.5 min on 16 vCPUs (AMD EPYC).", "r²SCAN single point (72 atoms, 48 k-points, spin-polarised, cell with vacuum): 12 s on one H100 GPU.", "r²SCAN single point, 2 runs (12 atoms, 1,536 k-points, spin-polarised): 3.9 to 5.8 min each on 4 vCPUs (Intel Xeon 6975P-C).", "r²SCAN single point, 3 runs (spin-polarised): from 49 s (12 atoms, 2,304 k-points) to 10 min (24 atoms, 256 k-points, cell with vacuum) on 16 vCPUs, summing to 17 min.", "r²SCAN relaxation in a fixed cell (24 atoms, 121 k-points, spin-polarised, cell with vacuum, 5 steps): 2.3 min on 16 vCPUs (Intel Xeon).", "r²SCAN single point (24 atoms, 256 k-points, spin-polarised, cell with vacuum): 3.9 min on 16 vCPUs (Intel Xeon).", "Together these used 8.8 vCPU-hours and 29 s of an H100.", "These runs were for 4 cuts of its faces together."]}}